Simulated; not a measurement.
{"property": "binding of a point defect to a dislocation", "host": "Ge", "host_structure": "diamond-cubic", "dislocation": "90° Shockley partial", "burgers_vector": "1/6⟨112⟩, 2.32 Å long", "line": "⟨110⟩", "glide_plane": "{111}", "form": "glide set, with the double-period reconstruction", "defect": "interstitial H", "series": ["Interstitials at the 90° Shockley partial (double period) in Ge, by defect", "Interstitial H at the dislocations of Ge, by dislocation", "Interstitial H at the 90° Shockley partial (double period) in diamond-cubic elements, by host"], "definition": "The defect's energy in the perfect crystal less that at its best place found at the core, each over the same cell without it, so that a positive value means attraction. The defect is defined by the atoms added and removed, and may take any shape. The main value has the Fermi level at the middle of each method's own gap, and on each side the charge that HSE06 makes stable there, among those found. The cores' own bands keep their filling.", "cell": "A periodic cell of 576 atoms, 16.1 Å long along the line, has two straight dislocations of opposite sign, joined by a ribbon of intrinsic stacking fault. Each lies 20 Å from the nearest other, and the cell was strained to cancel its mean stress, except along the line. One dislocation takes the defect.", "method": "Plane-wave PAW DFT in our DFT code, at 0 K, with no vibrations or spin–orbit coupling. Every run has a cutoff of 330 eV (the middle of its fade, and below the program's default for many elements), with our DFT code's larger frozen core for Ge, and Gaussian smearing of 0.01 eV. r²SCAN relaxed the structures, at its own lattice. The values in HSE06 and a dielectric-dependent r²SCAN hybrid (5.6% exact exchange, which is 1/ε∞ in r²SCAN) are single points on those. Each supercell's energy follows our DFT code's search for lower electronic states, magnetic ones included. The reference is a perfect supercell of 576 atoms with the same length along the line. Forces are under 0.02 eV/Å, at the k-point (¼, ¼, ¼). Charged cells have Kumagai and Oba's correction, with r²SCAN's static permittivity (a mean of 17.7), and the two cells are aligned by the potential at the atoms farthest from the cores. A charge counts only where our own test finds its carriers bound to the defect, and not spread through the cell or along a core. A carrier that only a hybrid's own relaxation would trap is missed.", "search": "At the core the learned potential PET-MAD made 96 relaxations, from unlike hollows and other places and from random leaps. At each charge of the main search another learned potential relaxed 76 starts. DFT relaxed 14 structures: the lowest of those, and at other charges its own lowest. The perfect crystal was searched likewise, with 7 in DFT.", "known_errors": "This kind of calculation missed its small check against measurements. In Si, r²SCAN binds neutral O 44% and neutral B 90% more strongly than measured, and neutral Au 53% more weakly, though measurements average over sites. A weaker check of sites, mostly against images of nitride alloys, passed with 9 of 10: in eight cases in GaN, AlN and diamond (four from one experiment) r²SCAN puts the solute on the observed side of the core, as its size alone would, and in GaN it picks the dislocation that gathers more Al, but not the one that gathers more Mg. Binding energies in other hosts, and the charge levels, are unchecked. In 15 repeats, a cell with 1.8 times the atoms changed r²SCAN's binding by 0.025 eV (3%) on average, and by up to 0.08 eV (20%) for a charged dopant in GaAs. In 5, a longer line changed it by 0.016 eV (1%) on average. In 29 random cases, two searches from different seeds, one twice as wide and neither with exchanges of atoms, gave main values within 0.05 eV in 25. For a vacancy and an interstitial in SiC they differed by 0.6 and 0.7 eV (19 and 66%). In 6 cases the energy at some charge differed by over 0.1 eV, so the other charges and the levels are less sure. On 67 bindings in 14 semiconductors, r²SCAN in VASP differed by 0.024 eV (2%) on average, and at most by 0.18 eV (43%), for Cu in InP. That leaves out five in which VASP ended in another spin state, and those in which it gave no value. In 58 tests of r²SCAN, PBEsol and RPBE on small cells, these settings gave forces within 0.5% of those at 600 eV with the default cores.", "doubts": ["Some of these results are doubtful; see the notes after them."], "charge": {"at_the_core": -1, "in_the_perfect_crystal": 1}, "binding_energy_eV": {"r²SCAN": 0.53, "HSE06": 0.59, "dielectric-dependent r²SCAN hybrid": 0.54}, "agreement": "All find attraction. They span 0.06 eV, or 11% of their mean size.", "by_charge": {"+1": {"r²SCAN at the core": "2 Ge at 1.69–1.75 Å, 0.0 μB", "r²SCAN in the perfect crystal": "2 Ge at 1.66 Å, 0.0 μB", "binding_eV": {"r²SCAN": 0.49, "HSE06": 0.45}}, "0": {"r²SCAN at the core": "1 Ge at 1.55 Å, 1.0 μB", "r²SCAN in the perfect crystal": "2 Ge at 1.67 Å, 1.0 μB, and metastable, as freeing carriers to a band gains 0.10 eV"}, "−1": {"r²SCAN at the core": "1 Ge at 1.58 Å, 0.0 μB", "r²SCAN in the perfect crystal": "1 Ge at 1.66 Å, 0.0 μB", "binding_eV": {"r²SCAN": 0.76, "HSE06": 0.76}}, "−3": {"r²SCAN at the core": "leaves electrons in a band", "r²SCAN in the perfect crystal": "leaves electrons in a band"}}, "charge_levels": {"about": "Transitions between the charges that count, in eV above the perfect crystal's valence edge, so with no shallow, hydrogen-like ones. HSE06 has only the charges that r²SCAN makes stable in or near its gap, at the core or in the crystal. The core's are given only within the window in which the clean core stays neutral, as judged by the clean array's bands and by opening a bond to trap two carriers.", "r²SCAN": {"crystal's_gap": 0.34, "in_the_perfect_crystal": {"+1/−1": 0.29}, "window": [0.02, 0.24], "at_the_core": {"+1/−1": 0.15}, "binding_eV_with_the_Fermi_level_at_the_window's_ends": [0.49, 0.66]}, "HSE06": {"crystal's_gap": 0.77, "in_the_perfect_crystal": {"+1/−1": 0.47}, "window": [0.04, 0.61], "at_the_core": {"+1/−1": 0.31}, "binding_eV_with_the_Fermi_level_at_the_window's_ends": [0.45, 0.76]}}, "by_place": {"about": "r²SCAN's binding at each unlike place that it relaxed, with the charge +1 there and in the perfect crystal.", "columns": ["x from the core's middle (Å)", "y", "the clean site's volume (% over the crystal's)", "nearest atoms", "binding (eV)"], "rows": [[1.8, -0.5, -0.1, "2 Ge at 1.69–1.75 Å", 0.49], [-1.6, -0.5, 0.1, "2 Ge at 1.69–1.76 Å", 0.48], [1.3, 2.9, 5.2, "2 Ge at 1.74–1.75 Å", 0.42], [-2.3, 3.0, 3.5, "2 Ge at 1.73 Å", 0.36], [-5.0, -0.1, 2.0, "2 Ge at 1.72 Å", 0.32]]}, "structures_in_r²SCAN": {"about": "Of the main states. Atoms are given in Å from the guest, with z along the line, and at the core y normal to {111}. The crystal's nearest neighbours are 2.46 Å apart. An interstitial's clean site is the six nearest atoms of the clean cell. A Löwdin charge depends on its basis, and suits only a comparison of the two places.", "clean_core": {"period_ang": 8.03, "in_8.03_ang_of_line": {"rings_of_3_4_5_or_7_atoms": {"5": 4, "7": 8}, "atoms_without_their_four_usual_neighbours": {}}, "shortest_and_longest_bonds_ang": {"Ge–Ge": [2.4, 2.58]}, "least_and_greatest_bond_angle_deg": [94, 134]}, "at_the_core": {"ang_from_the_core's_middle": 1.9, "side": "away from the extra half-plane (stretched)", "clean_site's_Voronoi_volume_percent_over_the_crystal's": 3.8, "electron's_potential_energy_at_the_clean_site_over_the_far_atoms'_eV": -0.04, "nearest_atoms": "1 Ge at 1.58 Å", "host_atoms_that_moved_over_0.3_bonds": 1, "Lowdin_charge_e": -0.1, "moment_added_to_the_cell_muB": 0.0, "charge_correction_eV": 0.04, "atoms": ["H 0.00 0.00 0.00", "Ge 1.52 -0.42 -0.04", "Ge -2.22 -0.67 -1.40", "Ge -2.10 -1.66 0.93", "Ge -0.73 -0.65 2.69", "Ge 2.14 1.92 0.15", "Ge -1.60 1.74 -1.70", "Ge 1.56 -1.48 2.14", "Ge 1.45 -1.66 -2.16", "Ge -1.32 1.76 2.34", "Ge 0.84 2.59 -1.84", "Ge 0.98 2.68 2.22", "Ge -0.85 -1.68 -3.16", "Ge -2.70 2.54 0.34", "Ge -1.51 -4.01 0.38"]}, "in_the_perfect_crystal": {"nearest_atoms": "2 Ge at 1.66 Å", "host_atoms_that_moved_over_0.3_bonds": 0, "Lowdin_charge_e": -0.07, "moment_added_to_the_cell_muB": 0.0, "charge_correction_eV": 0.04, "atoms": ["H 0.00 0.00 0.00", "Ge 0.00 -1.66 0.01", "Ge 0.00 1.66 0.01", "Ge 1.20 -2.11 -2.07", "Ge -1.20 2.12 -2.07", "Ge 2.40 2.11 0.01", "Ge -2.40 -2.11 0.00", "Ge 1.20 -2.11 2.08", "Ge -1.20 2.11 2.08", "Ge -0.01 -1.23 -4.02", "Ge 0.01 1.23 -4.02", "Ge 3.49 -1.23 -2.00", "Ge 3.48 1.23 -2.02", "Ge -3.49 1.23 -2.00", "Ge -3.48 -1.23 -2.02", "Ge 3.49 -1.23 2.01", "Ge 3.48 1.23 2.03", "Ge -3.50 1.23 2.01", "Ge -3.48 -1.23 2.03", "Ge -0.01 -1.23 4.03", "Ge 0.01 1.23 4.03"]}}, "notes_on_the_results": {"doubts": ["Our DFT code warned of gap_may_close in HSE06 and the dielectric-dependent r²SCAN hybrid."]}, "run_times": ["r²SCAN relaxation of the host alone in the dipole's cell, with a search for lower electronic states, in our DFT code (576 atoms): 376 s on 32 vCPUs (AMD EPYC).", "a search of a defect's sites and shapes, with the learned potential PET-MAD, 2 runs (576 atoms): 239 to 315 s each on 16 vCPUs (AMD EPYC).", "r²SCAN relaxation of the defect in the dipole's cell, with a search for lower electronic states, in our DFT code, 14 runs (577 atoms): 405 to 1,660 s each on 32 vCPUs (AMD EPYC).", "relaxations with a learned potential, and not DFT, 10 runs (577 atoms): 11 to 26 s each on one shared H100.", "r²SCAN relaxation of the host after the guest has left, in the dipole's cell, with a search for lower electronic states, in our DFT code, 2 runs (576 atoms): 572 to 656 s each on 32 vCPUs (AMD EPYC).", "HSE06 single point of the defect in the dipole's cell, with a search for lower electronic states, in our DFT code (577 atoms): 47 s on one H200.", "HSE06 single point of the host alone in the dipole's cell, with a search for lower electronic states, in our DFT code (576 atoms): 48 s on one H200.", "HSE06 single point of the defect in the dipole's cell, with a search for lower electronic states, in our DFT code, 2 runs (577 atoms): 51 to 54 s each on one H100.", "r²SCAN relaxation of carriers that the clean core traps, in the dipole's cell, with a search for lower electronic states, in our DFT code, 2 runs (576 atoms): 417 to 443 s each on 32 vCPUs (AMD EPYC).", "dielectric-dependent r²SCAN hybrid single point of the defect in the dipole's cell, with a search for lower electronic states, in our DFT code (577 atoms): 64 s on one H200.", "dielectric-dependent r²SCAN hybrid single point of the host alone in the dipole's cell, with a search for lower electronic states, in our DFT code (576 atoms): 61 s on one H200.", "r²SCAN relaxation of the host alone in the perfect supercell, with a search for lower electronic states, in our DFT code (576 atoms): 359 s on 32 vCPUs (AMD EPYC).", "r²SCAN relaxation of the defect in the perfect supercell, with a search for lower electronic states, in our DFT code, 7 runs (577 atoms): 368 to 1,236 s each on 32 vCPUs (AMD EPYC).", "HSE06 single point of the defect in the perfect supercell, with a search for lower electronic states, in our DFT code, 2 runs (577 atoms): 48 s each on one H200.", "HSE06 single point of the host alone in the perfect supercell, with a search for lower electronic states, in our DFT code (576 atoms): 46 s on one H200.", "dielectric-dependent r²SCAN hybrid single point of the defect in the perfect supercell, with a search for lower electronic states, in our DFT code (577 atoms): 63 s on one H200.", "dielectric-dependent r²SCAN hybrid single point of the host alone in the perfect supercell, with a search for lower electronic states, in our DFT code (576 atoms): 62 s on one H200."]}